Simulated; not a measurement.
{"formula": "La5Si3O", "space_group": "I4/mcm", "property": "surface energy and work function", "of": {"face": "(1 0 1)", "terminations": ["La, with La at 0.11 Å and Si at 0.83 Å beneath it as cut", "La, with Si at 0.72 Å beneath it as cut"]}, "method": {"name": "r²SCAN on a slab", "program": "dft", "known_error": "In our r²SCAN tests on four faces of Fe and Ni, work functions were 0.25 to 1.0 eV too low, and Fe's mean surface energy matched measurement; other magnets' are untested."}, "notes": ["The slab was started in the crystal's magnetic order, and no other was tried at the face.", "The surface stress is rough: in our test on one face of a metal, it went from 0.8 to 1.9 N/m with the mesh and the thickness.", "The cut parts a slightly buckled plane of atoms, and a face that ends in the whole plane can have very different values.", "The cut breaks 18.0 La–La (3.53 to 3.95 Å), 16.5 La–Si (3.13 to 3.57 Å), 3.0 La–O (2.38 Å) and 1.5 Si–Si (2.70 Å) bonds per nm², for the two new faces together.", "The slab's two sides differ, so its energy and stress are their means, and any pair of numbers is in the order of the terminations.", "The slab is bare and stoichiometric. A learned potential (PET-OMat) chose its cut and starting positions, from which r²SCAN relaxed it, with its middle held. A reconstruction may have been missed, and no other thickness was tried."], "caution": "The crystal's structure or ground state is in some doubt; see the notes after the results.", "structure": {"cell": {"a": 8.116, "c": 14.296}, "sites": [["La", "4c", 0, 0, 0], ["La", "16l", 0.1638, 0.6638, 0.1478], ["Si", "4a", 0, 0, 0.25], ["Si", "8h", 0.3824, 0.8824, 0], ["O", "4b", 0, 0.5, 0.25]], "relaxed_in": "r²SCAN", "starting_structure": "a calculated one from the Alexandria database", "slab": {"atoms": 36, "thickness_A": 14.1, "surface_cell": {"a": 8.12, "b": 9.17, "gamma": 116.3}}}, "values": {"mean_surface_energy_J_per_m2": 0.95, "work_function_eV": [2.5, 2.28], "mean_tensile_surface_stress_averaged_over_directions_N_per_m": 0.4, "outer_atoms_move_out_from_slab_middle_A": [{"La": -0.28}, {"La": -0.39}]}, "ground_state": {"method": "r²SCAN", "program": "dft", "energy_above_hull_meV_per_atom": 18, "magnetic_order": "ferromagnetic"}, "notes_on_the_results": {"notes": ["Another cut of this face gives 0.93 J/m², as the mean of its two sides.", "Another cut of this face gives 0.96 J/m².", "The remaining notes are on the crystal's structure and ground state.", "DFT often gives a metal weak moments that the real one lacks, so this one's may not be real."]}, "run_times": {"this_property": ["The learned potential PET-OMat, first guess at the structure, which DFT may not use (18 atoms): 10 s on 4 vCPUs (AMD EPYC).", "The learned potential PET-OMat, screening and relaxations of candidate slabs, 3 runs (at most 96 atoms): from 2.2 min (1 face) to 5.8 min (12 faces) on 16 vCPUs, summing to 10 min.", "r²SCAN relaxation in a fixed cell, 6 runs (spin-polarised, cell with vacuum): from 1.9 min (54 atoms, 15 k-points, 5 steps) to 15 min (72 atoms, 12 k-points, 9 steps) on 16 vCPUs (AMD EPYC), summing to 40 min.", "r²SCAN single point, 9 runs (spin-polarised): from 2.7 min (18 atoms, 448 k-points) to 13 min (72 atoms, 24 k-points, cell with vacuum) on 16 vCPUs (AMD EPYC), summing to 50 min.", "Together these used 27 vCPU-hours.", "These runs were for 5 cuts of its faces together."]}}